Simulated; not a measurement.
{"formula": "Zr4GaC2As", "space_group": "P-6m2", "property": "electric field gradients and quadrupole couplings", "method": {"name": "r²SCAN", "program": "dft", "known_error": "In our tests on 74 crystals, 83 quadrupole couplings of various elements lay typically 10% from the measured ones, and within 25% four times in five, though small ones can be far off."}, "notes": ["The gradients are for atoms at rest. Vzz is the tensor's principal value of largest size. A coupling is the size of eQVzz/h, for the isotope's tabulated quadrupole moment Q (Stone, IAEA, INDC(NDS)-0833, 2021). A site's number counts its element's sites in the structure's order.", "At Zr1, Zr2, Ga and C, a coarser mesh of k-points may change the gradient by up to a quarter, or by 0.04 × 10²¹ V/m² where it is small."], "structure": {"cell": {"a": 3.409, "c": 13.316}, "sites": [["Zr", "2g", 0, 0, 0.3559], ["Zr", "2h", "1/3", "2/3", 0.1664], ["Ga", "1a", 0, 0, 0], ["C", "2i", "2/3", "1/3", 0.2601], ["As", "1d", "1/3", "2/3", 0.5]], "relaxed_in": "r²SCAN", "starting_structure": "a calculated one from the Open Quantum Materials Database"}, "values": {"sites": {"Zr1": {"Vzz_1e21_V_per_m2": -0.59, "asymmetry": 0.0, "isotope": "91Zr", "quadrupole_coupling_size_MHz": 2.53, "highest_NQR_line_MHz": 0.758}, "Zr2": {"Vzz_1e21_V_per_m2": 2.15, "asymmetry": 0.0, "isotope": "91Zr", "quadrupole_coupling_size_MHz": 9.17, "highest_NQR_line_MHz": 2.75}, "Ga": {"Vzz_1e21_V_per_m2": -16.9, "asymmetry": 0.0, "isotope": "69Ga", "quadrupole_coupling_size_MHz": 69.8, "highest_NQR_line_MHz": 34.9}, "C": {"Vzz_1e21_V_per_m2": 0.13, "asymmetry": 0.0}, "As": {"Vzz_1e21_V_per_m2": -4.81, "asymmetry": 0.0, "Vzz_axis": "along c", "isotope": "75As", "quadrupole_coupling_size_MHz": 36.2, "highest_NQR_line_MHz": 18.1}}}, "ground_state": {"method": "r²SCAN", "program": "dft", "energy_above_hull_meV_per_atom": 51, "magnetic_order": "none"}, "notes_on_the_results": {"notes": ["By Löwdin's projections, As's p orbital along the axis of Vzz holds 1.34 electrons, and the two across it 1.26 each on average. These counts move charge from anions to cations, so they compare only between sites with like neighbours, and to about 0.03 electron. In our tests an imbalance of under 0.2 electron followed the gradient poorly."]}, "run_times": {"this_property": ["r²SCAN single point with electric field gradients (8 atoms, 4,032 k-points): 20 s on 16 vCPUs (AMD EPYC).", "r²SCAN single point with electric field gradients (8 atoms, 1,805 k-points): 39 s on 4 vCPUs (AMD EPYC).", "r²SCAN single point (8 atoms, 900 k-points): 28 s on 4 vCPUs (AMD EPYC).", "Together these used 9.8 vCPU-minutes."]}}